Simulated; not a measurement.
{"formula": "SrNiGe2", "space_group": "Cmcm", "property": "orbital make-up of the electronic states", "method": {"name": "r²SCAN, with Löwdin's projections of the states", "program": "our DFT code", "known_error": "In our tests on 61 crystals, our DFT code and VASP agreed within 0.05 eV on a centre and 1 point on a share nine times in ten, but another choice of orbitals often changes a share by 10 to 60% of itself, and typically moves a centre by 0.1 eV, or by 0.3 for an early metal's d and 0.7 for a metal's p."}, "notes": ["Our DFT code projects the states on free atoms' orbitals, made orthogonal by Löwdin's method, and our own script averages over energy, so counts and shares are approximate.", "A shell's centre is the mean energy of the middle 80% of its filled states, over all its element's atoms, and its marks are the means around their 10% and 90% points. Its count includes its share of the bonds, so a formally empty shell has one too.", "Energies are from the Fermi level, and states are counted down to −12 eV, or −17 for Ge 4s and Ge 4p. A shell may have gaps between its marks, so its centre is a mean and needn't be a level. Weight in a distant band can pull a mark far out, and the centre too.", "Densities of states are of both spins, and are converged to about 5%, except beside narrow peaks and in dips. Those at the Fermi level are averaged over about 0.1 eV, so beside a steep edge they take in its tail.", "The rest of the states lies in shells that aren't named, such as most elements' outer s, or in no orbital, as between the atoms. Most metals' empty p shells aren't projected on, so their neighbours' counts and shares take in part of that weight.", "The empty d shell of Sr is projected on for the shares, and not for the counts.", "The d shell of Sr is wide enough to take in part of the neighbours' states, so its weight at the Fermi level can be too high."], "structure": {"cell": {"a": 4.402, "b": 17.166, "c": 4.179}, "sites": [["Sr", "4c", 0, 0.1077, 0.25], ["Ni", "4c", 0, 0.3178, 0.25], ["Ge", "4c", 0, 0.4565, 0.25], ["Ge", "4c", 0, 0.7492, 0.25]], "relaxed_in": "r²SCAN", "starting_structure": "a calculated one from the Materials Project"}, "values": {"filled_shells": {"Ni 3d": {"electrons_per_atom": 8.9, "centre_eV": -2.01, "lower_mark_eV": -3.2, "upper_mark_eV": -1.0}, "Ge 4s": {"electrons_per_atom": 1.5, "centre_eV": -8.59, "lower_mark_eV": -10.6, "upper_mark_eV": -4.1}, "Ge 4p": {"electrons_per_atom": 3.2, "centre_eV": -2.77, "lower_mark_eV": -6.4, "upper_mark_eV": -0.6}}, "states_at_the_fermi_level_per_eV_per_atom": 0.51, "mean_states_per_eV_per_atom_in_ranges_from_the_fermi_level": {"−1.5 to 0 eV": 0.69, "−0.3 to 0 eV": 0.52, "0 to 0.3 eV": 0.44, "0 to 1.5 eV": 0.34}, "shares_at_the_fermi_level_percent": {"Ge 4p": 39, "Ni 3d": 32, "Sr 4d": 18, "Ge 4s": 6, "the rest": 5}, "states_at_the_fermi_level_per_eV_per_atom_of_its_element": {"Sr 4d": 0.36, "Ni 3d": 0.66, "Ge 4s": 0.06, "Ge 4p": 0.39}}, "ground_state": {"method": "r²SCAN", "program": "our DFT code", "energy_above_hull_meV_per_atom": 0, "magnetic_order": "none"}, "notes_on_the_results": {"notes": ["Within 1.5 eV of the Fermi level the density of states, per eV and atom and averaged over about 0.1 eV, is highest (1.13) at the lower end of that range. Within 1.5 eV of the Fermi level it is lowest (0.22) at +1.25 eV."]}, "run_times": {"this_property": ["Our DFT code, r²SCAN single point with density of states, 2 runs (8 atoms, 576 k-points, 16×16×16 k-mesh for the density of states): 41 to 49 s each on 16 vCPUs.", "Of these, the runs added for the analysis of the shells used 13 vCPU-minutes.", "Of these, the runs added for the analysis of the Fermi level used 11 vCPU-minutes."]}}